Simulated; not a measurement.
{"formula": "Y3Pt12Sb", "space_group": "P4/mmm", "property": "Mössbauer parameters", "of": {"nucleus": "121Sb"}, "method": {"name": "r²SCAN", "program": "dft", "known_error": "In our tests its isomer shifts missed 16 measured ones by 0.5 mm/s on average, and its quadrupole couplings missed 83 measured ones of various elements, three of them Sb's, by 10% in the median."}, "notes": ["The parameters are for atoms at rest. Velocities are for the γ ray of 37.13 keV. The coupling is eQVzz, for the ground level's tabulated quadrupole moment Q of −543 mb (Stone, IAEA, INDC(NDS)-0833, 2021).", "The isomer shift is against InSb, from the density at the nucleus by a straight line that is fitted to the measured shifts of 16 sites. In our tests that line put InSb itself at +0.47 mm/s, and not at zero. How well it ranks similar crystals hasn't been tested.", "Spin–orbit coupling is left out, which can move the gradients at and beside Pt and Sb. In our tests it moved some heavy elements' by next to nothing, and Bi's in Bi₂Se₃ by over half."], "structure": {"cell": {"a": 4.084, "c": 16.333}, "sites": [["Y", "1a", 0, 0, 0], ["Y", "2g", 0, 0, 0.2497], ["Pt", "1c", 0.5, 0.5, 0], ["Pt", "1d", 0.5, 0.5, 0.5], ["Pt", "2h", 0.5, 0.5, 0.254], ["Pt", "4i", 0, 0.5, 0.1259], ["Pt", "4i", 0, 0.5, 0.3789], ["Sb", "1b", 0, 0, 0.5]], "relaxed_in": "r²SCAN", "starting_structure": "a calculated one from the Alexandria database"}, "values": {"sites": {"Sb": {"isomer_shift_mm_per_s": 0.48, "quadrupole_coupling_mm_per_s": null}}}, "ground_state": {"method": "r²SCAN", "program": "dft", "energy_above_hull_meV_per_atom": 35, "magnetic_order": "none"}, "notes_on_the_results": {"notes": ["At Sb the calculation gives a quadrupole coupling eQVzz of −0.02 mm/s, from Vzz = +0.043 along c and η = 0 (a coarser mesh of k-points changes it by 0.03 mm/s), with Vzz in 10²¹ V/m². The mesh changes the quadrupole coupling by more than its size, so it isn't given as a value.", "By Löwdin's projections, Sb's valence shell holds 1.67 s and 3.07 p electrons, of which the p orbital along the axis of Vzz holds 1.01 electrons, and the two across it 1.03 each on average. These counts move charge from anions to cations, so they compare only between sites with like neighbours, and to about 0.03 electron. In our tests an imbalance of under 0.2 electron followed the gradient poorly. In a few test crystals an s electron was worth about −19 mm/s of shift, and a p electron +1."]}, "run_times": {"this_property": ["r²SCAN single point with electric field gradients (16 atoms, 676 k-points): 15 s on 16 vCPUs (AMD EPYC).", "r²SCAN single point with electric field gradients (16 atoms, 324 k-points): 36 s on 4 vCPUs (AMD EPYC).", "r²SCAN single point (16 atoms, 768 k-points): 31 s on 16 vCPUs (AMD EPYC).", "Together these used 15 vCPU-minutes."]}}